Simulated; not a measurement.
{"formula": "Cu6InO8", "space_group": "Fm-3m", "property": "phonon spectrum", "method": {"name": "harmonic phonons by finite displacements in r²SCAN", "program": "The DFT code for the forces and phonopy 4.13 for the interpolation, with our own scripts for the force constants and sums", "known_error": "In our tests on crystals that r²SCAN makes magnetic metals, the highest optical frequency at Γ, without any longitudinal shift, was typically 4% from the measured one and at worst 19% (12 crystals), but it gave a stable ferromagnet (hcp Co) a large imaginary mode in two programs."}, "notes": ["The force constants are from frozen waves at 4 distinct wavevectors, on a superlattice that is at least 12 Å across.", "Its magnetic state has less symmetry than its space group, as has any distortion that comes with it, which can split modes, and where it makes two kinds of one named point, the softer is listed.", "The electrons are smeared by 0.15 eV, which weakens any anomaly that comes from the Fermi surface.", "The sums over the modes are given whether or not the crystal survives to each temperature, and leave out anharmonicity, thermal expansion, the electrons' part and the spins' part.", "The forces are those of its calculated ferrimagnetic order at 0 K.", "The k-points can move a metal's low modes far: in our tests a denser mesh raised one by half in one metal, and made a large imaginary one real in another.", "The spectrum is that of this magnetic state, and weak moments that the real metal lacks could hide an instability.", "An instability that the Fermi surface causes between the calculated wavevectors could be missed, as could a weak one to a uniform strain.", "The Debye temperature is that of a Debye spectrum with the same mean frequency, and can lie far from the usual one, which rests on the sound waves.", "The dispersion's lines are in the reciprocal axes of the conventional cell, and run from Γ up to the wave that doubles the primitive cell. A point with * is interpolated, which is least sure for the lowest branches, and can make a real mode imaginary. The moments make some equivalent directions unlike. Each line is only one of those, and its indices don't say which.", "The remaining notes are on the crystal's structure and ground state.", "Without a U, r²SCAN can turn an insulating oxide or halide with moments into a metal.", "r²SCAN can give a metal moments that are too large, or that the real one lacks, and can choose the wrong order."], "caution": "Some of these results are doubtful; see the notes after them.", "values": {"has_imaginary_modes": false, "highest_frequency_cm-1": 591, "optical_frequencies_at_gamma_cm-1": [122, 122, 146, 148, 148, 150, 150, 154, 209, 209, 215, 215, 215, 222, 309, 309, 314, 322, 322, 325, 365, 392, 392, 423, 432, 444, 444, 446, 475, 475, 490, 510, 510, 515, 515, 557, 568, 568, 574, 581, 591, 591], "frequencies_at_zone_boundary_cm-1": {"L": [71, 71, 108, 108, 145, 150, 154, 154, 168, 168, 173, 176, 176, 186, 211, 211, 215, 273, 281, 281, 310, 346, 346, 354, 430, 430, 448, 460, 462, 462, 463, 463, 486, 487, 487, 518, 534, 534, 543, 555, 568, 570, 570, 574, 574], "X": [94, 95, 123, 124, 125, 147, 148, 155, 159, 161, 167, 168, 169, 202, 222, 249, 249, 255, 260, 264, 274, 327, 395, 408, 419, 424, 440, 444, 467, 471, 482, 485, 489, 507, 511, 512, 523, 525, 539, 549, 552, 557, 566, 573, 582]}, "dispersion_cm-1": {"(ζ, 0, 0)": {"ζ = 0": [0, 0, 0, 122, 122, 146, 147, 147, 150, 150, 154, 209, 209, 215, 215, 215, 222, 309, 309, 314, 322, 322, 325, 365, 392, 392, 423, 432, 444, 444, 446, 475, 475, 490, 510, 510, 515, 515, 557, 568, 568, 574, 581, 591, 591], "ζ = 1/2*": [52, 52, 108, 120, 142, 146, 147, 148, 150, 151, 159, 182, 186, 205, 219, 223, 226, 282, 293, 297, 305, 331, 352, 386, 399, 416, 436, 441, 453, 458, 471, 472, 477, 490, 501, 507, 516, 541, 550, 557, 562, 568, 577, 579, 587], "ζ = 1": [94, 95, 123, 124, 125, 147, 148, 155, 159, 161, 167, 168, 169, 202, 222, 249, 249, 255, 260, 264, 274, 327, 395, 408, 419, 424, 440, 444, 467, 471, 482, 485, 489, 507, 511, 512, 523, 525, 539, 549, 552, 557, 566, 573, 582]}, "(ζ, ζ, 0)": {"ζ = 0": [0, 0, 0, 122, 122, 146, 147, 147, 150, 150, 154, 209, 209, 215, 215, 215, 222, 309, 309, 314, 322, 322, 325, 365, 392, 392, 423, 432, 444, 444, 446, 475, 475, 490, 510, 510, 515, 515, 557, 568, 568, 574, 581, 591, 591], "ζ = 1/2*": [69, 73, 119, 126, 136, 143, 146, 149, 155, 159, 167, 187, 193, 195, 212, 214, 237, 257, 281, 290, 297, 334, 379, 406, 411, 422, 435, 438, 445, 456, 466, 476, 488, 498, 505, 521, 524, 540, 547, 552, 556, 561, 570, 574, 584], "ζ = 1": [94, 95, 123, 124, 125, 147, 148, 155, 159, 161, 167, 168, 169, 202, 222, 249, 249, 255, 260, 264, 274, 327, 395, 408, 419, 424, 440, 444, 467, 471, 482, 485, 489, 507, 511, 512, 523, 525, 539, 549, 552, 557, 566, 573, 582]}, "(ζ, ζ, ζ)": {"ζ = 0": [0, 0, 0, 122, 122, 146, 147, 147, 150, 150, 154, 209, 209, 215, 215, 215, 222, 309, 309, 314, 322, 322, 325, 365, 392, 392, 423, 432, 444, 444, 446, 475, 475, 490, 510, 510, 515, 515, 557, 568, 568, 574, 581, 591, 591], "ζ = 1/4*": [42, 44, 96, 124, 124, 145, 149, 151, 152, 153, 157, 200, 202, 204, 210, 214, 217, 287, 300, 302, 318, 338, 339, 380, 404, 404, 428, 430, 450, 451, 470, 475, 478, 490, 493, 514, 526, 529, 551, 563, 564, 572, 574, 584, 585], "ζ = 1/2": [72, 73, 110, 113, 146, 147, 147, 154, 165, 168, 174, 185, 186, 188, 207, 216, 221, 265, 279, 281, 316, 339, 383, 388, 394, 424, 425, 440, 457, 461, 471, 477, 479, 489, 511, 527, 534, 540, 549, 553, 559, 560, 566, 569, 582]}}, "density_of_states": {"bin_width_cm-1": 40, "percent_of_modes": [0, 2, 4, 15, 8, 8, 5, 4, 3, 3, 8, 11, 8, 11, 9]}, "mean_frequency_cm-1": 344, "mean_frequency_by_element_cm-1": {"Cu": 231, "In": 169, "O": 451}, "debye_temperature_of_the_mean_frequency_K": 660, "widest_gap_cm-1": 0, "zero_point_energy_meV_per_atom": 64.0, "vibrational_free_energy_meV_per_atom": {"50 K": 64, "100 K": 62, "200 K": 54, "298 K": 38, "600 K": -48, "1000 K": -219}, "vibrational_entropy_J_per_K_mol_atoms": {"50 K": 1.1, "100 K": 4.4, "200 K": 12.3, "298 K": 19.3, "600 K": 34.4, "1000 K": 46.7}, "isochoric_heat_capacity_J_per_K_mol_atoms": {"50 K": 2.6, "100 K": 7.6, "200 K": 15.3, "298 K": 19.4, "600 K": 23.3, "1000 K": 24.3}, "isochoric_specific_heat_at_298_K_J_per_g_K": 0.467, "mean_on_site_force_constant_N_per_m": {"Cu": 262, "In": 227, "O": 205}, "rms_displacement_along_one_axis_at_298_K_Å": {"Cu": 0.074, "In": 0.066, "O": 0.08}, "rms_displacement_along_one_axis_at_0_K_Å": {"Cu": 0.039, "In": 0.032, "O": 0.053}}, "structure": {"cell": {"a": 9.143}, "sites": [["Cu", "24d", 0, 0.25, 0.25], ["In", "4a", 0, 0, 0], ["O", "32f", 0.1425, 0.1425, 0.1425]], "relaxed_in": "r²SCAN", "starting_structure": "a calculated one from the Materials Project"}, "ground_state": {"method": "r²SCAN", "program": "dft", "energy_above_hull_meV_per_atom": 15, "magnetic_order": "ferrimagnetic"}, "notes_on_the_results": {"notes": ["The zone's boundary is listed only where a wave doubles the cell. The softest mode there has 54% of its kinetic energy on Cu, 24% on In and 21% on O, and moves the atoms mostly across the wavevector. Cu moves furthest.", "The spectrum has no gap wider than 6 cm⁻¹.", "It's calculated as a metal, without LO–TO splitting, so if the real crystal has a gap, the top of each band of modes may be too low.", "The remaining notes are on the crystal's structure and ground state.", "In its magnetic order, a distortion strains the crystal by up to 0.2% and shifts atoms by up to 0.03 Å, which is averaged out in the structure that is given."]}, "run_times": {"this_property": ["r²SCAN single point (15 atoms, 8×8×8 k-mesh, spin-polarised): 38 s on 4 vCPUs (Intel Xeon 6975P-C).", "r²SCAN single point, 19 runs (spin-polarised): from 5 s (15 atoms, 8×8×8 k-mesh) to 9 s (30 atoms, 256 k-points) on one H100 GPU, summing to 2.2 min.", "r²SCAN single point, 31 runs (spin-polarised): from 53 s (15 atoms, 8×8×8 k-mesh) to 7.2 min (30 atoms, 256 k-points) on 16 vCPUs, summing to 86 min.", "phonopy, phonon spectrum and thermal properties from given force constants (15 atoms): 4 s on 4 vCPUs (Intel Xeon).", "phonopy, phonon density of states from given force constants (15 atoms): 2 s on 4 vCPUs (AMD EPYC).", "phonopy, phonon dispersion from given force constants (15 atoms): 3 s on 4 vCPUs (Intel Xeon).", "Together these used 23 vCPU-hours and 2.2 min of an H100."]}}